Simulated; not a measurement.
{"material": "amorphous Ga₂O₃", "defect": "Mo in place of Ga", "method": "These results are calculated by density functional theory, in the hybrid HSE06 unless a key names another functional. The film is modelled by 6 periodic cells, with no surface, which were chosen from 8 for a low energy and a wide gap. First the learned potential PET-MAD-S 1.6 quenched them from the melt at about 50 K/ps, with springs to keep hot anions from pairing. r²SCAN then aged each by keeping whichever of over 100 local disturbances lowered it, and r²SCAN+rVV10 relaxed it to zero stress. Plain r²SCAN then relaxed its atoms once more. Each site is a random Ga atom of a cell. The film only relaxes about the defect, and isn't melted or annealed with it, so an impurity that was there during growth may be bonded otherwise. Our plane-wave PAW DFT code relaxed each charge at fixed volume and spin, first in r²SCAN (500 eV) from distorted starts and from the neighbouring charges' structures, and then in HSE06 (450 eV) from the best of those, at the k-point (¼, ¼, ¼), with Γ too for the band edges. Spin–orbit coupling and zero-point motion are left out. Charged cells have Kumagai and Oba's correction, and vertical levels that of Gake et al., both in our own code, with the film's dielectric constants from perturbation theory in r²SCAN, at Γ in one to three of its cells.", "known_error": "In our tests, mostly on vacancies, H and main-group guests in oxides and nitrides, a site's thermodynamic level in HSE06 moved by 0.05 eV in VASP at the same structures (root mean square), by 0.2 in a cell four times as large, and by 0.2 with 60% more starts, which moved a mean of six sites by 0.1. Most hardly moved, and a few by 1 eV or more. Those starts moved HSE06's vertical levels by 0.4 eV, and formation energies in both HSE06 and r²SCAN by 0.2, apart from two sites in Si₃N₄. Where we compared them, HSE06's gaps of such cells lay from about 1.5 eV under measured ones (SiO₂ and AlN) to about 1 over (Nb₂O₅), so whether a level near an edge is in a real film's gap isn't settled.", "check_against_measurements": "In HSE06, eleven vertical levels in amorphous oxides were 0.9 eV from measured absorption, photoemission and detrapping energies (root mean square), which misses our bar of 0.6, though an absorption also has the attraction that these leave out. The error in a change was 1.2 eV, against 2.1 for predicting none. HSE06's thermodynamic levels in two silicate glasses failed against redox potentials in melts: under 80% of pairs were in order, and changes were worse than predicting none. A melt compensates each charge and these cells don't, and the errors follow the defect's charge, by about 1 eV for each unit.", "definitions": "A level is the Fermi level at which two relaxed charges are equal in energy, whatever barrier lies between them. A vertical level keeps the atoms of its first charge, and has no attraction between electron and hole. Each method's edges are its own highest filled and lowest empty levels of the same cell with nothing added. They can be tail states, and they and the film's own traps can lie on the miscoordinated atoms that a fast quench leaves. U is the level at which a charge gains an electron less that at which it loses one. It is given only at sites where every carrier is on or beside the defect, and the spin on the Mo changes in both steps with no bond between anions made or broken, so its mean needn't be the difference of the mean levels. A carrier counts as spread if under about half of it lies in a sphere of 15 atoms' volume. So small a cell can't hold a shallow, hydrogen-like state. A state with no unpaired electron is spin-restricted. Each method has its own state of each charge, which is the lowest that it found, except that one with a spread carrier has to be 0.7 eV lower to count, and one with a carrier trapped elsewhere 0.5 eV. Charges that weren't tried can be lower, as the film itself can trap further carriers. A bond is any contact within 0.45 Å of the covalent radii's sum that no third atom bridges at over 80°. Formation energies have the Fermi level at the method's own valence edge, and exchange atoms with bcc Mo and α-Ga. They leave out what the glass itself gained, where undoing the defect shows a gain. If the Mo held all the change, its formal valence would be the charge plus 3. An atom's spin or share is that in its Voronoi cell.", "charges_tried": ["+3", "+2", "+1", "0", "−1"], "site": "1 of 6", "place_angstrom": [8.23, 3.24, 6.55], "bonds_of_the_Ga_that_was_there_in_r2scan": "O at 1.90, O at 1.92, O at 1.94, O at 2.07, O at 2.12, O at 2.19 Å", "the_host_cells_atoms_by_number_of_bonds_in_r2scan": {"Ga": {"4": 16, "5": 20, "6": 6}, "O": {"2": 1, "3": 50, "4": 12}}, "structure_before_relaxing_made_from_the_r2scan_host": {"lattice_angstrom": [[11.111, 0.098, 0.059], [0.102, 10.433, 0.263], [0.052, 0.265, 10.515]], "positions_angstrom": {"Ga1": [1.2, 8.9, 10.68], "Ga2": [6.72, 6.31, 1.29], "Ga3": [4.69, 10.46, 4.02], "Ga4": [2.4, 1.36, 5.32], "Ga5": [0.75, 6.71, 3.29], "Ga6": [3.93, 7.1, 3.35], "Ga7": [7.64, 6.76, 4.57], "Ga8": [7.87, 10.58, 6.47], "Ga9": [4.87, 10.24, 7.3], "Ga10": [8.64, 5.41, 9.49], "Ga11": [9.61, 8.95, 4.11], "Ga12": [8.02, 1.93, 9.23], "Ga13": [0.39, 2.63, 6.72], "Ga14": [7.77, 4.08, 3.4], "Ga15": [0.97, 6.97, 7.98], "Ga16": [3.79, 9.96, 0.9], "Ga17": [10.51, 0.43, 1.22], "Ga18": [3.12, 8.26, 6.11], "Ga19": [4.16, 3.68, 3.56], "Ga20": [2.59, 4.76, 1.36], "Ga21": [6.22, 7.37, 7.66], "Ga22": [4.3, 7.14, -0.04], "Ga23": [2.93, 4.66, 9.01], "Ga24": [0.08, 9.61, 6.34], "Ga25": [8.02, 1.29, 3.11], "Ga26": [6.53, 9.09, 2.54], "Ga27": [5.93, 2.19, 5.08], "Ga28": [11.17, 5.56, 0.23], "Ga29": [2.01, 1.66, 2.13], "Ga30": [10.14, 5.52, 5.84], "Ga31": [9.03, 7.78, 7.33], "Ga32": [10.0, 10.26, 9.36], "Ga33": [2.04, 0.91, 8.44], "Ga34": [4.84, 1.81, 9.4], "Ga35": [6.63, 9.51, 9.96], "Ga36": [2.34, 5.07, 5.67], "Ga37": [6.11, 4.3, 9.17], "Ga38": [0.19, 2.93, 9.98], "Ga39": [1.76, 9.59, 3.54], "Ga40": [5.45, 4.99, 6.27], "Ga41": [9.3, 7.79, 1.32], "O42": [0.67, 5.65, 4.84], "O43": [8.42, 4.74, 5.06], "O44": [9.87, 1.63, 9.94], "O45": [1.35, 1.06, 3.73], "O46": [4.57, 8.45, 7.22], "O47": [9.44, 6.3, 0.33], "O48": [6.98, 5.29, 10.53], "O49": [6.32, 3.35, 6.48], "O50": [10.19, 9.11, 7.94], "O51": [9.38, 10.47, 2.79], "O52": [3.31, 0.21, 2.27], "O53": [7.96, 6.62, 8.27], "O54": [5.05, 6.97, 1.65], "O55": [0.92, 10.22, 9.39], "O56": [5.86, 0.36, 5.68], "O57": [6.41, 2.52, 10.02], "O58": [6.35, 0.44, 2.95], "O59": [6.27, 6.57, 5.77], "O60": [1.62, 4.32, 10.32], "O61": [8.36, 1.51, 7.41], "O62": [7.78, 8.47, 3.81], "O63": [10.22, 7.58, 2.89], "O64": [8.16, 10.44, 9.82], "O65": [10.25, 4.5, 9.85], "O66": [0.38, 8.89, 4.62], "O67": [3.64, 5.74, 10.38], "O68": [8.52, 2.85, 2.34], "O69": [0.92, 5.52, 1.83], "O70": [4.03, 4.3, 5.38], "O71": [4.33, 3.49, 8.84], "O72": [3.28, 6.74, 5.17], "O73": [3.1, 8.75, 10.64], "O74": [2.18, 5.53, 7.55], "O75": [7.44, 8.9, 7.27], "O76": [5.54, 0.32, 8.58], "O77": [3.28, 0.93, 7.07], "O78": [2.23, 7.81, 2.95], "O79": [1.09, 9.78, 1.73], "O80": [7.93, 3.86, 8.5], "O81": [5.6, 9.77, 0.94], "O82": [10.49, 6.39, 7.51], "O83": [9.42, 10.05, 5.62], "O84": [0.97, 7.19, 9.83], "O85": [3.13, 3.08, 2.04], "O86": [3.21, 1.14, 9.99], "O87": [0.48, 1.89, 1.13], "O88": [9.24, 7.21, 5.5], "O89": [3.11, 9.82, 5.07], "O90": [5.81, 7.92, 9.49], "O91": [5.99, 3.47, 3.66], "O92": [4.11, 1.82, 4.41], "O93": [7.49, 8.07, 1.14], "O94": [7.46, 5.83, 2.9], "O95": [3.5, 5.32, 2.93], "O96": [1.15, 2.55, 8.43], "O97": [0.75, 0.82, 6.42], "O98": [10.28, 9.09, 0.47], "O99": [5.37, 5.64, 8.01], "O100": [1.76, 3.19, 5.65], "O101": [7.83, 1.84, 4.92], "O102": [1.56, 8.43, 7.06], "O103": [5.03, 8.63, 3.61], "O104": [10.06, 3.75, 6.6], "Mo105": [8.23, 3.24, 6.55]}}, "gap_in_hse06_ev": 3.86, "gap_in_r2scan_ev": 2.68, "levels": [{"charges": "+3/+2", "above_valence_edge_in_hse06_ev": 1.56, "below_conduction_edge_in_hse06_ev": 2.31, "above_valence_edge_in_r2scan_ev": 1.0}, {"charges": "+2/+1", "above_valence_edge_in_hse06_ev": 2.39, "below_conduction_edge_in_hse06_ev": 1.48, "above_valence_edge_in_r2scan_ev": 1.68}, {"charges": "+1/0", "above_valence_edge_in_hse06_ev": 3.44, "below_conduction_edge_in_hse06_ev": 0.43, "above_valence_edge_in_r2scan_ev": 2.65}, {"charges": "0/−1", "above_valence_edge_in_hse06_ev": 5.0, "below_conduction_edge_in_hse06_ev": -1.13, "above_valence_edge_in_r2scan_ev": 3.84, "notes_on_hse06": ["Here it lies above the conduction edge, so charge −1 is at best metastable."]}], "vertical_levels": [{"from_charge": "+3", "to_charge": "+2", "above_valence_edge_in_hse06_ev": 2.61, "below_conduction_edge_in_hse06_ev": 1.25}, {"from_charge": "+2", "to_charge": "+3", "above_valence_edge_in_hse06_ev": 0.41, "below_conduction_edge_in_hse06_ev": 3.46}, {"from_charge": "+2", "to_charge": "+1", "above_valence_edge_in_hse06_ev": 3.78, "below_conduction_edge_in_hse06_ev": 0.09}, {"from_charge": "+1", "to_charge": "+2", "above_valence_edge_in_hse06_ev": 1.11, "below_conduction_edge_in_hse06_ev": 2.76}, {"from_charge": "+1", "to_charge": "0", "above_valence_edge_in_hse06_ev": 4.54, "below_conduction_edge_in_hse06_ev": -0.68, "notes_on_hse06": ["Here it lies within the conduction band."]}, {"from_charge": "0", "to_charge": "+1", "above_valence_edge_in_hse06_ev": 2.18, "below_conduction_edge_in_hse06_ev": 1.69}, {"from_charge": "−1", "to_charge": "0", "above_valence_edge_in_hse06_ev": 2.73, "below_conduction_edge_in_hse06_ev": 1.14}], "u_by_charge_in_hse06_ev": {"+2": 0.83, "+1": 1.05, "0": 1.56}, "states_in_hse06": [{"charge": "+3", "unpaired_electrons": 0, "lowest_of_the_charges_tried_at_fermi_levels": "below 1.56 eV", "formation_energy_in_r2scan_ev": -3.93, "correction_included_in_hse06_ev": 1.65, "bonds_of_the_added_Mo": "O at 1.80, O at 1.84, O at 1.93, O at 1.93, O at 1.94, O at 2.01 Å", "unpaired_electrons_tried_in_either_method": [0], "starts": {"HSE06": 1, "r²SCAN": 11}, "largest_force_ev_per_angstrom": 0.028, "relaxed_positions_of_atoms_that_moved_over_0.15_angstrom": {"Ga10": [8.64, 5.58, 9.58], "Ga12": [8.04, 1.7, 9.35], "Ga18": [3.28, 8.24, 6.07], "Ga24": [0.41, 9.55, 6.44], "Ga25": [8.14, 1.03, 3.33], "Ga27": [5.68, 2.39, 5.19], "Ga30": [10.21, 5.66, 5.85], "Ga37": [6.06, 4.45, 9.08], "Ga40": [5.15, 5.34, 6.18], "O43": [8.52, 4.83, 5.16], "O46": [4.68, 8.58, 7.17], "O49": [6.26, 3.69, 6.44], "O50": [10.1, 9.37, 7.66], "O51": [9.31, 10.26, 2.58], "O53": [8.0, 6.81, 8.38], "O56": [5.94, 0.7, 5.92], "O57": [6.58, 2.63, 9.87], "O58": [6.35, 0.4, 3.14], "O61": [8.31, 1.69, 7.42], "O62": [7.79, 8.34, 3.7], "O64": [8.22, 10.29, 9.68], "O66": [0.23, 9.06, 4.7], "O68": [8.6, 2.62, 2.61], "O72": [3.57, 6.61, 5.32], "O78": [2.21, 7.79, 3.22], "O80": [7.83, 4.2, 8.18], "O83": [8.9, 10.49, 5.11], "O99": [5.27, 5.79, 7.99], "O101": [7.78, 2.38, 5.12], "O102": [1.69, 8.31, 7.04], "Mo105": [8.17, 3.41, 6.55]}}, {"charge": "+2", "unpaired_electrons": 1, "carriers": "on or beside the defect", "lowest_of_the_charges_tried_at_fermi_levels": "above 1.56 eV and below 2.39 eV", "formation_energy_in_r2scan_ev": -2.93, "correction_included_in_hse06_ev": 0.84, "bonds_of_the_added_Mo": "O at 1.84, O at 1.85, O at 1.95, O at 2.03, O at 2.04, O at 2.07 Å", "atoms_with_most_spin": [{"atom": "Mo105", "spin": 0.81}], "unpaired_electrons_tried_in_either_method": [1], "starts": {"HSE06": 1, "r²SCAN": 13}, "largest_force_ev_per_angstrom": 0.015, "relaxed_positions_of_atoms_that_moved_over_0.15_angstrom": {"Ga10": [8.63, 5.56, 9.57], "Ga12": [8.02, 1.65, 9.28], "Ga14": [7.74, 3.9, 3.42], "Ga24": [0.39, 9.57, 6.42], "Ga25": [8.14, 1.03, 3.33], "Ga27": [5.75, 2.33, 5.19], "Ga30": [10.22, 5.65, 5.84], "Ga32": [10.13, 10.21, 9.29], "Ga40": [5.31, 5.13, 6.26], "O43": [8.52, 4.87, 5.14], "O49": [6.15, 3.47, 6.59], "O50": [10.09, 9.37, 7.64], "O51": [9.3, 10.24, 2.56], "O53": [7.99, 6.8, 8.38], "O55": [1.0, 10.13, 9.29], "O56": [5.93, 0.58, 5.82], "O57": [6.57, 2.59, 9.85], "O58": [6.36, 0.39, 3.1], "O62": [7.76, 8.31, 3.7], "O64": [8.23, 10.24, 9.71], "O66": [0.23, 9.06, 4.68], "O68": [8.6, 2.6, 2.56], "O72": [3.42, 6.69, 5.23], "O78": [2.18, 7.81, 3.1], "O80": [7.86, 4.2, 8.18], "O83": [8.9, 10.46, 5.1], "O94": [7.5, 5.66, 2.93], "O101": [7.79, 2.4, 5.07], "Mo105": [8.22, 3.43, 6.55]}}, {"charge": "+1", "unpaired_electrons": 2, "carriers": "on or beside the defect", "lowest_of_the_charges_tried_at_fermi_levels": "above 2.39 eV and below 3.44 eV", "formation_energy_in_r2scan_ev": -1.25, "correction_included_in_hse06_ev": 0.26, "bonds_of_the_added_Mo": "O at 1.94, O at 1.96, O at 2.03, O at 2.06, O at 2.07, O at 2.10 Å", "atoms_with_most_spin": [{"atom": "Mo105", "spin": 1.6}], "unpaired_electrons_tried_in_either_method": [0, 2], "starts": {"HSE06": 1, "r²SCAN": 16}, "largest_force_ev_per_angstrom": 0.009, "relaxed_positions_of_atoms_that_moved_over_0.15_angstrom": {"Ga14": [7.76, 3.87, 3.41], "Ga24": [0.35, 9.58, 6.43], "Ga25": [8.16, 1.05, 3.38], "Ga27": [5.82, 2.29, 5.15], "Ga30": [10.22, 5.65, 5.82], "O43": [8.55, 4.88, 5.08], "O49": [6.2, 3.42, 6.6], "O50": [10.07, 9.36, 7.67], "O51": [9.31, 10.25, 2.6], "O56": [5.94, 0.54, 5.82], "O58": [6.37, 0.38, 3.11], "O62": [7.76, 8.27, 3.7], "O66": [0.23, 9.05, 4.69], "O68": [8.6, 2.59, 2.49], "O83": [8.9, 10.4, 5.13], "O94": [7.5, 5.65, 2.9], "O101": [7.78, 2.36, 4.95], "O104": [10.17, 3.85, 6.64]}}, {"charge": "0", "unpaired_electrons": 3, "carriers": "on or beside the defect", "lowest_of_the_charges_tried_at_fermi_levels": "above 3.44 eV", "formation_energy_in_r2scan_ev": 1.4, "bonds_of_the_added_Mo": "O at 2.05, O at 2.06, O at 2.07, O at 2.14, O at 2.15, O at 2.18 Å", "atoms_with_most_spin": [{"atom": "Mo105", "spin": 2.4}, {"atom": "O104", "spin": 0.1, "from_the_added_atom_angstrom": 2.1, "bonds": "Ga at 1.76, Ga at 1.90, Mo at 2.05 Å"}], "unpaired_electrons_tried_in_either_method": [1, 3], "starts": {"HSE06": 1, "r²SCAN": 12}, "largest_force_ev_per_angstrom": 0.036, "relaxed_positions_of_atoms_that_moved_over_0.15_angstrom": {"O49": [6.16, 3.25, 6.53], "O104": [10.21, 3.82, 6.55]}}, {"charge": "−1", "unpaired_electrons": 2, "carriers": "on or beside the defect", "formation_energy_in_r2scan_ev": 5.24, "correction_included_in_hse06_ev": 0.02, "bonds_of_the_added_Mo": "O at 1.99, O at 2.05, O at 2.16, O at 2.17, O at 2.20, O at 2.25 Å", "atoms_with_most_spin": [{"atom": "Mo105", "spin": 1.74}], "other_minima": [{"uncorrected_energy_over_this_in_hse06_ev": -0.38, "unpaired_electrons": 4, "carriers": "some away from the defect"}], "unpaired_electrons_tried_in_either_method": [0, 2, 4], "starts": {"HSE06": 2, "r²SCAN": 13}, "largest_force_ev_per_angstrom": 0.05, "relaxed_positions_of_atoms_that_moved_over_0.15_angstrom": {"Ga13": [-0.02, 2.55, 6.51], "Ga15": [1.1, 7.06, 8.05], "Ga30": [10.22, 5.73, 5.88], "Ga33": [1.9, 0.94, 8.26], "Ga34": [4.74, 1.83, 9.27], "O43": [8.57, 4.72, 4.94], "O50": [10.14, 9.28, 7.93], "O61": [8.19, 1.43, 7.49], "O82": [10.6, 6.72, 7.48], "O96": [0.97, 2.54, 8.31], "O97": [0.9, 0.74, 6.44], "O100": [1.59, 3.2, 5.67], "O104": [10.1, 4.3, 7.0], "Mo105": [8.54, 3.18, 6.48]}}]}